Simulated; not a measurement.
{"formula": "Ta2NbMo", "space_group": "F-43m", "property": "orbital make-up of the electronic states", "method": {"name": "r²SCAN, with Löwdin's projections of the states", "program": "our DFT code", "known_error": "In our tests on 61 crystals, our DFT code and VASP agreed within 0.05 eV on a centre and 1 point on a share nine times in ten, but another choice of orbitals often changes a share by 10 to 60% of itself, and typically moves a centre by 0.1 eV, or by 0.3 for an early metal's d and 0.7 for a metal's p."}, "notes": ["Our DFT code projects the states on free atoms' orbitals, made orthogonal by Löwdin's method, and our own script averages over energy, so counts and shares are approximate.", "A shell's centre is the mean energy of the middle 80% of its filled states, over all its element's atoms, and its marks are the means around their 10% and 90% points. Its count includes its share of the bonds, so a formally empty shell has one too.", "Energies are from the Fermi level, and states are counted down to −17 eV. A shell may have gaps between its marks, so its centre is a mean and needn't be a level. Weight in a distant band can pull a mark far out, and the centre too.", "Densities of states are of both spins, and are converged to about 5%, except beside narrow peaks and in dips. Those at the Fermi level are averaged over about 0.1 eV, so beside a steep edge they take in its tail.", "The rest of the states lies in shells that aren't named, such as most elements' outer s, or in no orbital, as between the atoms. Most metals' empty p shells aren't projected on, so their neighbours' counts and shares take in part of that weight.", "These states are calculated without spin–orbit coupling, which would split Ta 5d."], "caution": "The crystal's structure or ground state is in some doubt; see the notes after the results.", "structure": {"cell": {"a": 6.518}, "sites": [["Ta", "4a", 0, 0, 0], ["Ta", "4c", 0.25, 0.25, 0.25], ["Nb", "4b", 0.5, 0.5, 0.5], ["Mo", "4d", 0.75, 0.75, 0.75]], "relaxed_in": "r²SCAN", "starting_structure": "a calculated one from the Open Quantum Materials Database"}, "values": {"filled_shells": {"Ta 5d": {"electrons_per_atom": 4.0, "centre_eV": -1.78, "lower_mark_eV": -3.6, "upper_mark_eV": -0.3}, "Nb 4d": {"electrons_per_atom": 4.3, "centre_eV": -1.88, "lower_mark_eV": -3.8, "upper_mark_eV": -0.4}, "Mo 4d": {"electrons_per_atom": 5.3, "centre_eV": -1.93, "lower_mark_eV": -3.7, "upper_mark_eV": -0.5}}, "states_at_the_fermi_level_per_eV_per_atom": 1.03, "mean_states_per_eV_per_atom_in_ranges_from_the_fermi_level": {"−1.5 to 0 eV": 1.29, "−0.3 to 0 eV": 1.31, "0 to 0.3 eV": 0.9, "0 to 1.5 eV": 0.53}, "shares_at_the_fermi_level_percent": {"Ta 5d": 47, "Nb 4d": 20, "Mo 4d": 19, "the rest": 14}, "states_at_the_fermi_level_per_eV_per_atom_of_its_element": {"Ta 5d": 0.97, "Nb 4d": 0.81, "Mo 4d": 0.77}}, "ground_state": {"method": "r²SCAN", "program": "our DFT code", "energy_above_hull_meV_per_atom": 66, "magnetic_order": "none"}, "notes_on_the_results": {"notes": ["Within 1.5 eV of the Fermi level the density of states, per eV and atom and averaged over about 0.1 eV, is highest (1.62) at −0.60 eV. It stays above half of that from −2.08 to +0.23 eV, which reaches beyond those 1.5 eV. Within 1.5 eV of the Fermi level it is lowest (0.30) at +1.05 eV.", "The remaining notes are on the crystal's structure and ground state.", "Another structure of this formula, one from Alexandria in space group P4/mmm, lies 41 meV per atom below the crystal."]}, "run_times": {"this_property": ["Our DFT code, r²SCAN single point with density of states (4 atoms, 10×10×10 k-mesh, 18×18×18 k-mesh for the density of states): 24 s on 4 vCPUs (Intel Xeon)."]}}